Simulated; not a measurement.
{"formula": "Sc3GaC", "space_group": "Pm-3m", "property": "optical response and colour of a metal", "method": {"name": "r²SCAN", "program": "dft", "known_error": "In our tests on 21 metals, its reflectance near 633 nm missed the measured one by 4 percentage points in the median, but by 19 to 28 in copper, TiN and AuAl₂, and in an earlier test by 38 in VN."}, "notes": ["The spectrum is that of independent particles, without local fields or spin–orbit coupling. The free electrons' damping isn't calculated, but taken as 0.1 eV. The transitions between bands are smeared by 0.1 eV, and their lifetimes, which would smooth peaks and dips, are left out.", "A reflectance is a flat surface's at normal incidence, and the colour is that of its mirror reflection in daylight. They and ε are means over polarisations. The film is free-standing and has that mean ε, and the sunlight is AM1.5G. The sphere is far smaller than the wavelength, and a value for a range is a mean over photon energy."], "caution": "Some of these results are doubtful; see the notes after them.", "structure": {"cell": {"a": 4.467}, "sites": [["Sc", "3c", 0, 0.5, 0.5], ["Ga", "1a", 0, 0, 0], ["C", "1b", 0.5, 0.5, 0.5]], "relaxed_in": "r²SCAN", "starting_structure": "a calculated one from the Materials Project"}, "values": {"unscreened_plasma_energy_of_free_electrons_eV": null, "lowest_plasmon_eV": null, "interband_onset_eV": null, "reflectance_percent": {"450 nm": 57, "550 nm": 47, "633 nm": 44, "650 nm": 43}, "permittivity_at_633_nm": {"ε1": 14, "ε2": 14}, "interband_ε2": {"0.5 eV": 24, "0.75 eV": 18, "1 eV": 15, "1.25 eV": 14, "1.5 eV": 15, "2 eV": 14, "3 eV": 16, "5 eV": 11}, "colour_CIELAB": {"L*": 74, "a*": 1, "b*": -9, "C*": 9}, "sunlight_absorbed_by_an_opaque_piece_percent": 54, "daylight_through_a_10_nm_film_percent": 23, "absorption_of_a_small_sphere_in_water_um2_per_um3": {"400 to 700 nm": 9.8, "700 to 1350 nm": 4.1}, "mean_interband_ε2_from_800_to_2500_nm": 17}, "ground_state": {"method": "r²SCAN", "program": "dft", "energy_above_hull_meV_per_atom": 0, "magnetic_order": "none"}, "notes_on_the_results": {"notes": ["In this method it is a semimetal, whose few free carriers depend on how the Fermi level is smeared. Their plasma energy comes out about 0.7 eV, which is too rough to count as a value, and the plasmon gets none either.", "Up to 8 eV, the mean ε₂ of the transitions between bands has local peaks of 27 at 2.7 eV, 14 at 3.8 eV and 13 at 4.5 eV. It is already over 1 at 0.3 eV, the lowest energy that is looked at, so no onset is given.", "Between 0.5 and 5 eV, a small sphere of it in water absorbs with its most prominent peak at 4.06 eV, where its cross-section for each volume is 48 μm² per μm³ and ε is −1.3 + 8.4i. The sphere's plasmon needs ε₁ near −3.5 and a small ε₂.", "The remaining notes are on the crystal's structure and ground state.", "The ground state's bands, in r²SCAN, touch or overlap only slightly, and that functional can close a real gap."]}, "run_times": {"this_property": ["r²SCAN single point with independent-particle optics (5 atoms, 686 k-points, 42 empty bands): 74 s on 4 vCPUs (AMD EPYC)."]}}